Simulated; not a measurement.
{"formula": "SiSeS", "space_group": "Ima2", "property": "refractive index and optical absorption", "method": {"name": "r²SCAN+rVV10 by independent particles, moved to HSE06's gap, without excitons, local fields, phonons or spin–orbit coupling", "program": "dft", "known_error": "In our tests on 54 crystals with direct gaps over 1.2 eV, it missed the refractive index measured below the gap by 3% on average, while Abbe numbers were about a quarter too high, and absorption near the edge was often only half the measured."}, "notes": ["Local fields would lower the index and the absorption most for light polarised perpendicular to its chains.", "The onsets share the error of HSE06's gap. In our tests on 150 semiconductors to which it gave 1 to 4 eV, HSE06 missed the measured gap by 0.3 eV on average, and was up to about 1 eV too narrow in ionic ones.", "Coordinates of k are in the reciprocal axes of the conventional cell.", "The remaining notes are on the crystal's structure and ground state.", "The gap in r²SCAN+rVV10 is typically 20 to 30% too narrow, by our tests."], "structure": {"cell": {"a": 5.67, "b": 9.736, "c": 5.747}, "sites": [["Si", "4a", 0, 0, 0], ["Se", "4b", 0.25, 0.1278, 0.2209], ["S", "4b", 0.25, 0.6118, 0.2947]], "relaxed_in": "r²SCAN+rVV10", "starting_structure": "a calculated one from the Open Quantum Materials Database"}, "values": {"refractive_index_at_long_wavelengths": 2.16, "electronic_permittivity": 4.68, "refractive_index_at_589_nm": 2.24, "refractive_index_at_589_nm_by_polarisation": {"along a": 2.39, "along b": 2.16, "along c": 2.16}, "birefringence_at_long_wavelengths": 0.21, "birefringence_at_589_nm": 0.231, "abbe_number": 22, "onset_of_direct_absorption_at_1_per_μm_eV": 3.93, "onset_above_band_gap_eV": 0.72, "onset_of_direct_absorption_at_10_per_μm_eV": 4.43, "direct_absorption_at_589_nm_per_μm": 0, "efficiency_of_an_ideal_solar_cell_0.5_μm_thick_by_direct_absorption_percent": 0.2}, "ground_state": {"method": "r²SCAN+rVV10", "program": "dft", "energy_above_hull_meV_per_atom": 18, "magnetic_order": "none"}, "notes_on_the_results": {"notes": ["Every transition is moved up by 0.69 eV, which makes the least direct gap 3.48 eV, as in HSE06. The band gap in HSE06 is 3.21 eV, and without phonons nothing is absorbed between the two.", "The transition across r²SCAN+rVV10's least direct gap, at the zone-boundary point k = (0, 1, 0), is weak: its Kane energy 2|p|²/m is 0.01 eV, as a mean over polarisations (0.04 along a, 0.00 along b and 0.00 along c). The first transition at that point whose mean Kane energy is 1 eV or more lies 1.31 eV higher.", "Direct absorption that is under 1 per μm, but can still matter in a thick piece, begins at the least direct gap of 3.48 eV.", "Some polarisation reaches 1 per μm at 3.78 eV, and at 4.08 eV all of them do, a spread of 0.30 eV. By axis, it is first reached at 4.08 eV along a, 3.78 eV along b and 3.99 eV along c.", "Up to 10 eV, the mean ε₂, smoothed, has peaks of 7.5 at 6.2 eV, 9.7 at 7.5 eV and 8.8 at 8.5 eV."]}, "run_times": {"this_property": ["HSE06 single point with band energies (6 atoms, 4×4×4 k-mesh, bands at 2 k-points): 12 s on 16 vCPUs (AMD EPYC).", "r²SCAN+rVV10 single point with independent-particle optics, 2 runs (6 atoms, 5×5×5 k-mesh): 20 s (1 k-point for the optics, 14 empty bands) and 1.8 min (30 empty bands) on 4 vCPUs (AMD EPYC).", "Together these used 12 vCPU-minutes."]}}